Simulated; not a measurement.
{"material": "amorphous Hf₀.₇Nb₀.₃O₂.₁₅ on GaN", "family": "amorphous insulators on GaN and silicon carbide", "design": {"channel": "GaN", "host": "Hf", "guest": "Nb", "share": 0.3, "nitrogen": 0}, "what": "one periodic stack of amorphous Hf₀.₇Nb₀.₃O₂.₁₅ and GaN(0001), with two interfaces", "formula": "Ga120Hf23Nb10H18N120O80", "method": "Quenched from the melt with the learned potential PET-MAD, and partly relaxed in r²SCAN with the channel's inner planes held. The barriers use this stack's line-up, HSE06 edges for the channel, and dielectric-dependent PBE0 edges for the vibrating glass. The channel is two mirrored halves, whose backs are capped with hydrogen and face each other across a gap.", "check_against_measurements": {"summary": "Barriers for holes were compared with 18 photoemission values from three groups, mostly of simple oxides on GaN. A change of insulator within one group's values was 0.63 eV off, against 1.03 eV for predicting no change, but among the metal oxides alone it was hardly better than predicting no change. Barriers for electrons failed the same check (1.6 eV off, no better than no change), and oxynitrides, the interface's own dipole and the other properties are unchecked.", "properties": {"barrier for holes": {"bar": "missed, with an error in a change of 0.63 eV, where 0.5 was allowed and predicting no change gives 1.03", "least_change_taken_as_resolved": "0.65 eV"}}, "failed": {"barrier for electrons": "an error in a change of 1.63 eV, against a bar of 0.50 and 1.60 for predicting no change"}}, "known_limit": "Against 12 measured cases on GaN and SiC, ten of this method's conduction edges were within about 0.8 eV, as often high as low. MgO's was about 3 eV too low, and that of an oxide of Al and Ti 1.5 eV too high. So a change in the barrier for electrons between insulators was no better than predicting none.", "caveats": ["By our own rule, a cell is partly crystallised if its cations' strongest Bragg peak is over half a perfect crystal's. Glassy ones have 0.15 to 0.4 of it, and some lie between.", "The hybrid's gaps of these glasses can miss those of real films by about 2 eV either way. Silica's is 9.9 eV against a measured 8.9 (Afanas'ev and Stesmans, 2000), and MgO's barriers on GaN are 2.3 eV for holes and 0.1 for electrons, against a measured 1.2 and 2.8 (Supardan and colleagues, 2019)."], "against_photoemission": "This very pair wasn't compared. In the check's HfO₂ on GaN, the barrier for holes is 0.31 eV above the median of 2 series of measurements (whose values span 1.3 eV). This design may miss by another amount.", "quench_ps": 13.8, "partly_crystallised": false, "strongest_bragg_peak_of_the_cations": 0.332, "barriers_ev": {"electrons": 1.204, "holes": 1.217}, "r2scan_gap_at_one_k_point_ev": 2.383, "largest_force_left_ev_angstrom": 0.049, "structure_from_learned_potential": {"lattice_angstrom": [[9.567, 5.524, 0.0], [-9.567, 5.524, 0.0], [0.0, 0.0, 44.251]], "sites_fractional": [["Ga", 0.0049, 0.5042, 0.6358], ["Ga", 0.167, 0.8353, 0.6348], ["Ga", 0.011, 0.0047, 0.6326], ["Ga", 0.166, 0.3335, 0.6335], ["Ga", 0.3362, 0.6719, 0.633], ["Ga", 0.3359, 0.1709, 0.6323], ["Ga", 0.5041, 0.5012, 0.6329], ["Ga", 0.669, 0.8375, 0.6344], ["Ga", 0.5067, 0.0032, 0.6352], ["Ga", 0.6678, 0.3332, 0.6323], ["Ga", 0.8391, 0.6769, 0.6351], ["Ga", 0.8372, 0.1729, 0.6354], ["N", 0.1676, 0.669, 0.6193], ["N", 0.337, 0.0018, 0.6212], ["N", 0.1718, 0.1733, 0.6175], ["N", 0.335, 0.5019, 0.6208], ["N", 0.5039, 0.8359, 0.6191], ["N", 0.5033, 0.3363, 0.6179], ["N", 0.6701, 0.6717, 0.6197], ["N", 0.8395, 0.0049, 0.6215], ["N", 0.6718, 0.1687, 0.6189], ["N", 0.8369, 0.5059, 0.6219], ["N", 0.0035, 0.8352, 0.6183], ["N", 0.0012, 0.3372, 0.6198], ["Ga", 0.1662, 0.6667, 0.5756], ["Ga", 0.3338, 0.9997, 0.5761], ["Ga", 0.1673, 0.1677, 0.5745], ["Ga", 0.3334, 0.5, 0.5757], ["Ga", 0.5007, 0.8338, 0.5753], ["Ga", 0.5004, 0.3337, 0.5746], ["Ga", 0.6676, 0.6677, 0.5756], ["Ga", 0.8342, 0.0009, 0.5761], ["Ga", 0.6674, 0.1664, 0.5753], ["Ga", 0.8345, 0.5014, 0.5763], ["Ga", 0.0005, 0.8331, 0.575], ["Ga", 0.9997, 0.3338, 0.5757], ["N", 0.0, 0.5, 0.5609], ["N", 0.1667, 0.8333, 0.5609], ["N", 0.0, 0.0, 0.5609], ["N", 0.1667, 0.3333, 0.5609], ["N", 0.3333, 0.6667, 0.5609], ["N", 0.3333, 0.1667, 0.5609], ["N", 0.5, 0.5, 0.5609], ["N", 0.6667, 0.8333, 0.5609], ["N", 0.5, 0.0, 0.5609], ["N", 0.6667, 0.3333, 0.5609], ["N", 0.8333, 0.6667, 0.5609], ["N", 0.8333, 0.1667, 0.5609], ["Ga", 0.0, 0.5, 0.5167], ["Ga", 0.1667, 0.8333, 0.5167], ["Ga", 0.0, 0.0, 0.5167], ["Ga", 0.1667, 0.3333, 0.5167], ["Ga", 0.3333, 0.6667, 0.5167], ["Ga", 0.3333, 0.1667, 0.5167], ["Ga", 0.5, 0.5, 0.5167], ["Ga", 0.6667, 0.8333, 0.5167], ["Ga", 0.5, 0.0, 0.5167], ["Ga", 0.6667, 0.3333, 0.5167], ["Ga", 0.8333, 0.6667, 0.5167], ["Ga", 0.8333, 0.1667, 0.5167], ["N", 0.1667, 0.6667, 0.5022], ["N", 0.3333, 1.0, 0.5022], ["N", 0.1667, 0.1667, 0.5022], ["N", 0.3333, 0.5, 0.5022], ["N", 0.5, 0.8333, 0.5022], ["N", 0.5, 0.3333, 0.5022], ["N", 0.6667, 0.6667, 0.5022], ["N", 0.8333, 1.0, 0.5022], ["N", 0.6667, 0.1667, 0.5022], ["N", 0.8333, 0.5, 0.5022], ["N", 0.0, 0.8333, 0.5022], ["N", 1.0, 0.3333, 0.5022], ["Ga", 0.1667, 0.6667, 0.458], ["Ga", 0.3333, 1.0, 0.458], ["Ga", 0.1667, 0.1667, 0.458], ["Ga", 0.3333, 0.5, 0.458], ["Ga", 0.5, 0.8333, 0.458], ["Ga", 0.5, 0.3333, 0.458], ["Ga", 0.6667, 0.6667, 0.458], ["Ga", 0.8333, 1.0, 0.458], ["Ga", 0.6667, 0.1667, 0.458], ["Ga", 0.8333, 0.5, 0.458], ["Ga", 0.0, 0.8333, 0.458], ["Ga", 1.0, 0.3333, 0.458], ["N", 0.0, 0.5, 0.4435], ["N", 0.1667, 0.8333, 0.4435], ["N", 0.0, 0.0, 0.4435], ["N", 0.1667, 0.3333, 0.4435], ["N", 0.3333, 0.6667, 0.4435], ["N", 0.3333, 0.1667, 0.4435], ["N", 0.5, 0.5, 0.4435], ["N", 0.6667, 0.8333, 0.4435], ["N", 0.5, 0.0, 0.4435], ["N", 0.6667, 0.3333, 0.4435], ["N", 0.8333, 0.6667, 0.4435], ["N", 0.8333, 0.1667, 0.4435], ["Ga", 0.0, 0.5, 0.3993], ["Ga", 0.1667, 0.8333, 0.3993], ["Ga", 0.0, 0.0, 0.3993], ["Ga", 0.1667, 0.3333, 0.3993], ["Ga", 0.3333, 0.6667, 0.3993], ["Ga", 0.3333, 0.1667, 0.3993], ["Ga", 0.5, 0.5, 0.3993], ["Ga", 0.6667, 0.8333, 0.3993], ["Ga", 0.5, 0.0, 0.3993], ["Ga", 0.6667, 0.3333, 0.3993], ["Ga", 0.8333, 0.6667, 0.3993], ["Ga", 0.8333, 0.1667, 0.3993], ["N", 0.1667, 0.6667, 0.3848], ["N", 0.3333, 1.0, 0.3848], ["N", 0.1667, 0.1667, 0.3848], ["N", 0.3333, 0.5, 0.3848], ["N", 0.5, 0.8333, 0.3848], ["N", 0.5, 0.3333, 0.3848], ["N", 0.6667, 0.6667, 0.3848], ["N", 0.8333, 1.0, 0.3848], ["N", 0.6667, 0.1667, 0.3848], ["N", 0.8333, 0.5, 0.3848], ["N", 0.0, 0.8333, 0.3848], ["N", 1.0, 0.3333, 0.3848], ["H", 0.3333, 1.0, 0.3618], ["H", 0.1667, 0.1667, 0.3618], ["H", 0.3333, 0.5, 0.3618], ["H", 0.5, 0.8333, 0.3618], ["H", 0.6667, 0.6667, 0.3618], ["H", 0.6667, 0.1667, 0.3618], ["H", 0.8333, 0.5, 0.3618], ["H", 0.0, 0.8333, 0.3618], ["H", 1.0, 0.3333, 0.3618], ["Ga", 0.9978, 0.499, 0.0008], ["Ga", 0.1681, 0.8339, 0.9984], ["Ga", 0.9979, 0.9993, 0.0021], ["Ga", 0.1668, 0.3333, 0.0028], ["Ga", 0.3337, 0.6661, 0.0002], ["Ga", 0.3298, 0.1643, 0.9995], ["Ga", 0.5006, 0.4999, 0.9993], ["Ga", 0.6603, 0.8298, 0.0036], ["Ga", 0.4983, 0.002, 0.9981], ["Ga", 0.6665, 0.335, 0.9999], ["Ga", 0.8375, 0.667, 0.9987], ["Ga", 0.8298, 0.1638, 0.0014], ["N", 0.1662, 0.6659, 0.0139], ["N", 0.3331, 0.0009, 0.0143], ["N", 0.1657, 0.1656, 0.0154], ["N", 0.3359, 0.5008, 0.0151], ["N", 0.4944, 0.835, 0.0148], ["N", 0.4977, 0.3321, 0.0134], ["N", 0.6686, 0.6644, 0.0142], ["N", 0.83, 0.9976, 0.0158], ["N", 0.6643, 0.1674, 0.0144], ["N", 0.8323, 0.4989, 0.0147], ["N", 0.0019, 0.8342, 0.0141], ["N", 0.9971, 0.3314, 0.0148], ["Ga", 0.1669, 0.6671, 0.0583], ["Ga", 0.3335, 0.0001, 0.0581], ["Ga", 0.1672, 0.1663, 0.0592], ["Ga", 0.3346, 0.5007, 0.0589], ["Ga", 0.4985, 0.8341, 0.0589], ["Ga", 0.4996, 0.333, 0.0581], ["Ga", 0.6674, 0.6655, 0.0585], ["Ga", 0.8333, 0.0001, 0.0595], ["Ga", 0.6657, 0.1665, 0.0584], ["Ga", 0.833, 0.4998, 0.0586], ["Ga", 0.0006, 0.833, 0.0583], ["Ga", 0.9993, 0.3332, 0.059], ["N", 0.0, 0.5, 0.0732], ["N", 0.1667, 0.8333, 0.0732], ["N", 0.0, 0.0, 0.0732], ["N", 0.1667, 0.3333, 0.0732], ["N", 0.3333, 0.6667, 0.0732], ["N", 0.3333, 0.1667, 0.0732], ["N", 0.5, 0.5, 0.0732], ["N", 0.6667, 0.8333, 0.0732], ["N", 0.5, 0.0, 0.0732], ["N", 0.6667, 0.3333, 0.0732], ["N", 0.8333, 0.6667, 0.0732], ["N", 0.8333, 0.1667, 0.0732], ["Ga", 0.0, 0.5, 0.1174], ["Ga", 0.1667, 0.8333, 0.1174], ["Ga", 0.0, 0.0, 0.1174], ["Ga", 0.1667, 0.3333, 0.1174], ["Ga", 0.3333, 0.6667, 0.1174], ["Ga", 0.3333, 0.1667, 0.1174], ["Ga", 0.5, 0.5, 0.1174], ["Ga", 0.6667, 0.8333, 0.1174], ["Ga", 0.5, 0.0, 0.1174], ["Ga", 0.6667, 0.3333, 0.1174], ["Ga", 0.8333, 0.6667, 0.1174], ["Ga", 0.8333, 0.1667, 0.1174], ["N", 0.1667, 0.6667, 0.1318], ["N", 0.3333, 1.0, 0.1318], ["N", 0.1667, 0.1667, 0.1318], ["N", 0.3333, 0.5, 0.1318], ["N", 0.5, 0.8333, 0.1318], ["N", 0.5, 0.3333, 0.1318], ["N", 0.6667, 0.6667, 0.1318], ["N", 0.8333, 1.0, 0.1318], ["N", 0.6667, 0.1667, 0.1318], ["N", 0.8333, 0.5, 0.1318], ["N", 0.0, 0.8333, 0.1318], ["N", 1.0, 0.3333, 0.1318], ["Ga", 0.1667, 0.6667, 0.1761], ["Ga", 0.3333, 1.0, 0.1761], ["Ga", 0.1667, 0.1667, 0.1761], ["Ga", 0.3333, 0.5, 0.1761], ["Ga", 0.5, 0.8333, 0.1761], ["Ga", 0.5, 0.3333, 0.1761], ["Ga", 0.6667, 0.6667, 0.1761], ["Ga", 0.8333, 1.0, 0.1761], ["Ga", 0.6667, 0.1667, 0.1761], ["Ga", 0.8333, 0.5, 0.1761], ["Ga", 0.0, 0.8333, 0.1761], ["Ga", 1.0, 0.3333, 0.1761], ["N", 0.0, 0.5, 0.1905], ["N", 0.1667, 0.8333, 0.1905], ["N", 0.0, 0.0, 0.1905], ["N", 0.1667, 0.3333, 0.1905], ["N", 0.3333, 0.6667, 0.1905], ["N", 0.3333, 0.1667, 0.1905], ["N", 0.5, 0.5, 0.1905], ["N", 0.6667, 0.8333, 0.1905], ["N", 0.5, 0.0, 0.1905], ["N", 0.6667, 0.3333, 0.1905], ["N", 0.8333, 0.6667, 0.1905], ["N", 0.8333, 0.1667, 0.1905], ["Ga", 0.0, 0.5, 0.2348], ["Ga", 0.1667, 0.8333, 0.2348], ["Ga", 0.0, 0.0, 0.2348], ["Ga", 0.1667, 0.3333, 0.2348], ["Ga", 0.3333, 0.6667, 0.2348], ["Ga", 0.3333, 0.1667, 0.2348], ["Ga", 0.5, 0.5, 0.2348], ["Ga", 0.6667, 0.8333, 0.2348], ["Ga", 0.5, 0.0, 0.2348], ["Ga", 0.6667, 0.3333, 0.2348], ["Ga", 0.8333, 0.6667, 0.2348], ["Ga", 0.8333, 0.1667, 0.2348], ["N", 0.1667, 0.6667, 0.2492], ["N", 0.3333, 1.0, 0.2492], ["N", 0.1667, 0.1667, 0.2492], ["N", 0.3333, 0.5, 0.2492], ["N", 0.5, 0.8333, 0.2492], ["N", 0.5, 0.3333, 0.2492], ["N", 0.6667, 0.6667, 0.2492], ["N", 0.8333, 1.0, 0.2492], ["N", 0.6667, 0.1667, 0.2492], ["N", 0.8333, 0.5, 0.2492], ["N", 0.0, 0.8333, 0.2492], ["N", 1.0, 0.3333, 0.2492], ["H", 0.3333, 1.0, 0.2723], ["H", 0.1667, 0.1667, 0.2723], ["H", 0.3333, 0.5, 0.2723], ["H", 0.5, 0.8333, 0.2723], ["H", 0.6667, 0.6667, 0.2723], ["H", 0.6667, 0.1667, 0.2723], ["H", 0.8333, 0.5, 0.2723], ["H", 0.0, 0.8333, 0.2723], ["H", 1.0, 0.3333, 0.2723], ["O", 0.5054, 0.6243, 0.7317], ["O", 0.8537, 0.1593, 0.7385], ["O", 0.632, 0.298, 0.6729], ["O", 0.9588, 0.7238, 0.894], ["O", 0.9839, 0.0204, 0.9605], ["O", 0.3315, 0.297, 0.9073], ["Nb", 0.577, 0.907, 0.8717], ["O", 0.1163, 0.7885, 0.8393], ["O", 0.5364, 0.5074, 0.6743], ["O", 0.326, 0.5654, 0.9014], ["O", 0.5301, 0.5356, 0.8969], ["O", 0.5193, 0.0233, 0.8529], ["Hf", 0.5396, 0.3816, 0.9251], ["O", 0.3263, 0.6944, 0.6741], ["O", 0.8082, 0.7305, 0.7356], ["Hf", 0.6606, 0.7282, 0.7688], ["Nb", 0.4683, 0.1225, 0.8244], ["O", 0.9945, 0.0394, 0.7152], ["Hf", 0.5126, 0.6712, 0.9293], ["Hf", 0.5737, 0.4431, 0.8113], ["O", 0.8421, 0.1821, 0.6784], ["O", 0.4941, 0.8266, 0.9079], ["O", 0.7295, 0.4958, 0.9064], ["Hf", 0.3215, 0.9985, 0.9303], ["O", 0.3916, 0.3973, 0.8427], ["Hf", 0.6611, 0.6722, 0.7002], ["O", 0.5345, 0.0709, 0.7889], ["O", 0.6378, 0.8231, 0.9625], ["Nb", 0.188, 0.1811, 0.7], ["O", 0.0261, 0.4974, 0.6776], ["O", 0.3078, 0.1576, 0.9573], ["O", 0.8548, 0.3214, 0.906], ["O", 0.0094, 0.4982, 0.9587], ["Hf", 0.9221, 0.2102, 0.8818], ["O", 0.2243, 0.0287, 0.7206], ["Hf", 0.691, 0.0384, 0.771], ["O", 0.1643, 0.3339, 0.9611], ["O", 0.7199, 0.7838, 0.9144], ["Nb", 0.3054, 0.4074, 0.8791], ["O", 0.6858, 0.494, 0.7162], ["O", 0.6998, 0.8929, 0.7408], ["O", 0.4075, 0.2414, 0.7996], ["Hf", 0.3772, 0.013, 0.7471], ["O", 0.0589, 0.0006, 0.8248], ["Hf", 0.6795, 0.1894, 0.9315], ["O", 0.0933, 0.0144, 0.6697], ["Nb", 0.8427, 0.5519, 0.7447], ["O", 0.9124, 0.3376, 0.7969], ["Nb", 0.0552, 0.5048, 0.8007], ["O", 0.6431, 0.7965, 0.8553], ["Hf", 0.7499, 0.6709, 0.8804], ["O", 0.0212, 0.6959, 0.7261], ["O", 0.7174, 0.4967, 0.7776], ["O", 0.8823, 0.416, 0.7333], ["Nb", 0.0063, 0.1131, 0.7582], ["O", 0.8748, 0.6632, 0.9588], ["O", 0.1344, 0.2687, 0.8549], ["Hf", 0.0986, 0.9219, 0.8699], ["O", 0.4893, 0.5377, 0.7844], ["O", 0.7159, 0.0513, 0.9042], ["Hf", 0.1416, 0.1726, 0.9326], ["O", 0.8001, 0.0744, 0.8502], ["O", 0.5679, 0.0226, 0.7354], ["O", 0.2544, 0.8742, 0.8908], ["O", 0.5434, 0.0017, 0.6748], ["O", 0.1069, 0.5984, 0.9049], ["Hf", 0.056, 0.8425, 0.796], ["Hf", 0.0189, 0.8608, 0.705], ["O", 0.3059, 0.8219, 0.7289], ["O", 0.6718, 0.3437, 0.9572], ["O", 0.1346, 0.2947, 0.675], ["O", 0.1376, 0.7986, 0.6762], ["O", 0.3544, 0.3359, 0.7218], ["O", 0.5106, 0.1881, 0.9118], ["O", 0.8822, 0.073, 0.7913], ["Hf", 0.2294, 0.2057, 0.822], ["O", 0.6927, 0.5744, 0.842], ["Hf", 0.8018, 0.9679, 0.937], ["O", 0.6701, 0.8387, 0.6775], ["Hf", 0.9888, 0.3387, 0.7077], ["O", 0.1669, 0.0284, 0.9092], ["O", 0.1191, 0.3328, 0.9062], ["Hf", 0.6844, 0.0098, 0.7016], ["O", 0.5014, 0.2137, 0.7318], ["O", 0.6391, 0.8645, 0.797], ["O", 0.5115, 0.505, 0.9567], ["O", 0.1863, 0.5245, 0.7234], ["Hf", 0.1664, 0.4966, 0.9353], ["Hf", 0.8199, 0.9217, 0.8267], ["O", 0.3518, 0.2194, 0.6732], ["O", 0.8937, 0.8645, 0.8633], ["Hf", 0.9195, 0.5769, 0.926], ["Nb", 0.1981, 0.6836, 0.7018], ["O", 0.2127, 0.5156, 0.7826], ["O", 0.1192, 0.2824, 0.7314], ["O", 0.0931, 0.5299, 0.8434], ["O", 0.9996, 0.6363, 0.7843], ["O", 0.3706, 0.7525, 0.8553], ["O", 0.8287, 0.7803, 0.7975], ["O", 0.0322, 0.96, 0.7638], ["O", 0.2561, 0.9467, 0.7847], ["O", 0.2011, 0.8504, 0.9579], ["Nb", 0.197, 0.7046, 0.8672], ["Nb", 0.5244, 0.3274, 0.7002], ["O", 0.6104, 0.2927, 0.8338], ["O", 0.1711, 0.2436, 0.7817], ["O", 0.9592, 0.0808, 0.9065], ["O", 0.7969, 0.1336, 0.9599], ["O", 0.5009, 0.0318, 0.9564], ["Hf", 0.3181, 0.4673, 0.7504], ["O", 0.3391, 0.6371, 0.9583], ["O", 0.2973, 0.0879, 0.8477], ["O", 0.8508, 0.7322, 0.676]]}, "structure_after_r2scan": {"lattice_angstrom": [[9.567, 5.524, 0.0], [-9.567, 5.524, 0.0], [0.0, 0.0, 44.251]], "sites_fractional": [["Ga", 0.0039, 0.5028, 0.6358], ["Ga", 0.1659, 0.8341, 0.6351], ["Ga", 0.01, 0.0034, 0.6327], ["Ga", 0.1651, 0.3321, 0.6337], ["Ga", 0.3353, 0.6715, 0.633], ["Ga", 0.335, 0.17, 0.6323], ["Ga", 0.5031, 0.5001, 0.6329], ["Ga", 0.6683, 0.8365, 0.6343], ["Ga", 0.5064, 0.0026, 0.6352], ["Ga", 0.6669, 0.3322, 0.6322], ["Ga", 0.8382, 0.676, 0.6352], ["Ga", 0.8363, 0.1717, 0.6353], ["N", 0.1667, 0.6683, 0.6193], ["N", 0.3362, 0.0009, 0.6213], ["N", 0.1709, 0.172, 0.6177], ["N", 0.3341, 0.5013, 0.6209], ["N", 0.5033, 0.8351, 0.6191], ["N", 0.5023, 0.3354, 0.6178], ["N", 0.6695, 0.6708, 0.6197], ["N", 0.8389, 0.0039, 0.6214], ["N", 0.6714, 0.1681, 0.6188], ["N", 0.8363, 0.5051, 0.6218], ["N", 0.0029, 0.8344, 0.6184], ["N", 0.0007, 0.3362, 0.6198], ["Ga", 0.1661, 0.6668, 0.5756], ["Ga", 0.3337, 0.9995, 0.5762], ["Ga", 0.1672, 0.1676, 0.5746], ["Ga", 0.3332, 0.4999, 0.5759], ["Ga", 0.5006, 0.8338, 0.5754], ["Ga", 0.5002, 0.3336, 0.5746], ["Ga", 0.6676, 0.6677, 0.5756], ["Ga", 0.8341, 0.0009, 0.5762], ["Ga", 0.6673, 0.1663, 0.5753], ["Ga", 0.8345, 0.5015, 0.5764], ["Ga", 0.0004, 0.833, 0.5751], ["Ga", 0.9997, 0.3337, 0.5758], ["N", 0.0, 0.5, 0.5609], ["N", 0.1667, 0.8333, 0.5609], ["N", 0.0, 0.0, 0.5609], ["N", 0.1667, 0.3333, 0.5609], ["N", 0.3333, 0.6667, 0.5609], ["N", 0.3333, 0.1667, 0.5609], ["N", 0.5, 0.5, 0.5609], ["N", 0.6667, 0.8333, 0.5609], ["N", 0.5, 0.0, 0.5609], ["N", 0.6667, 0.3333, 0.5609], ["N", 0.8333, 0.6667, 0.5609], ["N", 0.8333, 0.1667, 0.5609], ["Ga", 0.0, 0.5, 0.5167], ["Ga", 0.1667, 0.8333, 0.5167], ["Ga", 0.0, 0.0, 0.5167], ["Ga", 0.1667, 0.3333, 0.5167], ["Ga", 0.3333, 0.6667, 0.5167], ["Ga", 0.3333, 0.1667, 0.5167], ["Ga", 0.5, 0.5, 0.5167], ["Ga", 0.6667, 0.8333, 0.5167], ["Ga", 0.5, 0.0, 0.5167], ["Ga", 0.6667, 0.3333, 0.5167], ["Ga", 0.8333, 0.6667, 0.5167], ["Ga", 0.8333, 0.1667, 0.5167], ["N", 0.1667, 0.6667, 0.5022], ["N", 0.3333, 1.0, 0.5022], ["N", 0.1667, 0.1667, 0.5022], ["N", 0.3333, 0.5, 0.5022], ["N", 0.5, 0.8333, 0.5022], ["N", 0.5, 0.3333, 0.5022], ["N", 0.6667, 0.6667, 0.5022], ["N", 0.8333, 1.0, 0.5022], ["N", 0.6667, 0.1667, 0.5022], ["N", 0.8333, 0.5, 0.5022], ["N", 0.0, 0.8333, 0.5022], ["N", 1.0, 0.3333, 0.5022], ["Ga", 0.1667, 0.6667, 0.458], ["Ga", 0.3333, 1.0, 0.458], ["Ga", 0.1667, 0.1667, 0.458], ["Ga", 0.3333, 0.5, 0.458], ["Ga", 0.5, 0.8333, 0.458], ["Ga", 0.5, 0.3333, 0.458], ["Ga", 0.6667, 0.6667, 0.458], ["Ga", 0.8333, 1.0, 0.458], ["Ga", 0.6667, 0.1667, 0.458], ["Ga", 0.8333, 0.5, 0.458], ["Ga", 0.0, 0.8333, 0.458], ["Ga", 1.0, 0.3333, 0.458], ["N", 0.0, 0.5, 0.4435], ["N", 0.1667, 0.8333, 0.4435], ["N", 0.0, 0.0, 0.4435], ["N", 0.1667, 0.3333, 0.4435], ["N", 0.3333, 0.6667, 0.4435], ["N", 0.3333, 0.1667, 0.4435], ["N", 0.5, 0.5, 0.4435], ["N", 0.6667, 0.8333, 0.4435], ["N", 0.5, 0.0, 0.4435], ["N", 0.6667, 0.3333, 0.4435], ["N", 0.8333, 0.6667, 0.4435], ["N", 0.8333, 0.1667, 0.4435], ["Ga", 0.0, 0.5, 0.3993], ["Ga", 0.1667, 0.8333, 0.3993], ["Ga", 0.0, 0.0, 0.3993], ["Ga", 0.1667, 0.3333, 0.3993], ["Ga", 0.3333, 0.6667, 0.3993], ["Ga", 0.3333, 0.1667, 0.3993], ["Ga", 0.5, 0.5, 0.3993], ["Ga", 0.6667, 0.8333, 0.3993], ["Ga", 0.5, 0.0, 0.3993], ["Ga", 0.6667, 0.3333, 0.3993], ["Ga", 0.8333, 0.6667, 0.3993], ["Ga", 0.8333, 0.1667, 0.3993], ["N", 0.1667, 0.6667, 0.3848], ["N", 0.3333, 1.0, 0.3848], ["N", 0.1667, 0.1667, 0.3848], ["N", 0.3333, 0.5, 0.3848], ["N", 0.5, 0.8333, 0.3848], ["N", 0.5, 0.3333, 0.3848], ["N", 0.6667, 0.6667, 0.3848], ["N", 0.8333, 1.0, 0.3848], ["N", 0.6667, 0.1667, 0.3848], ["N", 0.8333, 0.5, 0.3848], ["N", 0.0, 0.8333, 0.3848], ["N", 1.0, 0.3333, 0.3848], ["H", 0.3333, 1.0, 0.3618], ["H", 0.1667, 0.1667, 0.3618], ["H", 0.3333, 0.5, 0.3618], ["H", 0.5, 0.8333, 0.3618], ["H", 0.6667, 0.6667, 0.3618], ["H", 0.6667, 0.1667, 0.3618], ["H", 0.8333, 0.5, 0.3618], ["H", 0.0, 0.8333, 0.3618], ["H", 1.0, 0.3333, 0.3618], ["Ga", 0.996, 0.4969, 0.0008], ["Ga", 0.1665, 0.8318, 0.9986], ["Ga", 0.9954, 0.997, 0.0016], ["Ga", 0.1653, 0.3311, 0.0025], ["Ga", 0.3317, 0.6637, 0.0], ["Ga", 0.3278, 0.1625, 0.999], ["Ga", 0.499, 0.498, 0.9991], ["Ga", 0.6587, 0.8275, 0.0034], ["Ga", 0.4961, 0.9998, 0.9982], ["Ga", 0.6647, 0.3332, 0.9997], ["Ga", 0.836, 0.6642, 0.9979], ["Ga", 0.8275, 0.1613, 0.001], ["N", 0.1648, 0.6639, 0.0139], ["N", 0.3315, 0.9997, 0.0142], ["N", 0.1637, 0.1633, 0.015], ["N", 0.3343, 0.4987, 0.015], ["N", 0.4929, 0.833, 0.0147], ["N", 0.4959, 0.3301, 0.0133], ["N", 0.6674, 0.6623, 0.014], ["N", 0.8281, 0.9956, 0.0156], ["N", 0.6626, 0.1657, 0.0143], ["N", 0.8308, 0.497, 0.0147], ["N", 0.9998, 0.8319, 0.0138], ["N", 0.9955, 0.329, 0.0147], ["Ga", 0.1667, 0.6669, 0.0582], ["Ga", 0.3333, 0.0001, 0.0581], ["Ga", 0.1669, 0.166, 0.0589], ["Ga", 0.3343, 0.5004, 0.0588], ["Ga", 0.4982, 0.8339, 0.0588], ["Ga", 0.4992, 0.3327, 0.058], ["Ga", 0.6674, 0.6653, 0.0583], ["Ga", 0.8331, 0.9999, 0.0593], ["Ga", 0.6655, 0.1664, 0.0583], ["Ga", 0.8328, 0.4997, 0.0585], ["Ga", 0.0001, 0.8326, 0.0581], ["Ga", 0.999, 0.3329, 0.0588], ["N", 0.0, 0.5, 0.0732], ["N", 0.1667, 0.8333, 0.0732], ["N", 0.0, 0.0, 0.0732], ["N", 0.1667, 0.3333, 0.0732], ["N", 0.3333, 0.6667, 0.0732], ["N", 0.3333, 0.1667, 0.0732], ["N", 0.5, 0.5, 0.0732], ["N", 0.6667, 0.8333, 0.0732], ["N", 0.5, 0.0, 0.0732], ["N", 0.6667, 0.3333, 0.0732], ["N", 0.8333, 0.6667, 0.0732], ["N", 0.8333, 0.1667, 0.0732], ["Ga", 0.0, 0.5, 0.1174], ["Ga", 0.1667, 0.8333, 0.1174], ["Ga", 0.0, 0.0, 0.1174], ["Ga", 0.1667, 0.3333, 0.1174], ["Ga", 0.3333, 0.6667, 0.1174], ["Ga", 0.3333, 0.1667, 0.1174], ["Ga", 0.5, 0.5, 0.1174], ["Ga", 0.6667, 0.8333, 0.1174], ["Ga", 0.5, 0.0, 0.1174], ["Ga", 0.6667, 0.3333, 0.1174], ["Ga", 0.8333, 0.6667, 0.1174], ["Ga", 0.8333, 0.1667, 0.1174], ["N", 0.1667, 0.6667, 0.1318], ["N", 0.3333, 1.0, 0.1318], ["N", 0.1667, 0.1667, 0.1318], ["N", 0.3333, 0.5, 0.1318], ["N", 0.5, 0.8333, 0.1318], ["N", 0.5, 0.3333, 0.1318], ["N", 0.6667, 0.6667, 0.1318], ["N", 0.8333, 1.0, 0.1318], ["N", 0.6667, 0.1667, 0.1318], ["N", 0.8333, 0.5, 0.1318], ["N", 0.0, 0.8333, 0.1318], ["N", 1.0, 0.3333, 0.1318], ["Ga", 0.1667, 0.6667, 0.1761], ["Ga", 0.3333, 1.0, 0.1761], ["Ga", 0.1667, 0.1667, 0.1761], ["Ga", 0.3333, 0.5, 0.1761], ["Ga", 0.5, 0.8333, 0.1761], ["Ga", 0.5, 0.3333, 0.1761], ["Ga", 0.6667, 0.6667, 0.1761], ["Ga", 0.8333, 1.0, 0.1761], ["Ga", 0.6667, 0.1667, 0.1761], ["Ga", 0.8333, 0.5, 0.1761], ["Ga", 0.0, 0.8333, 0.1761], ["Ga", 1.0, 0.3333, 0.1761], ["N", 0.0, 0.5, 0.1905], ["N", 0.1667, 0.8333, 0.1905], ["N", 0.0, 0.0, 0.1905], ["N", 0.1667, 0.3333, 0.1905], ["N", 0.3333, 0.6667, 0.1905], ["N", 0.3333, 0.1667, 0.1905], ["N", 0.5, 0.5, 0.1905], ["N", 0.6667, 0.8333, 0.1905], ["N", 0.5, 0.0, 0.1905], ["N", 0.6667, 0.3333, 0.1905], ["N", 0.8333, 0.6667, 0.1905], ["N", 0.8333, 0.1667, 0.1905], ["Ga", 0.0, 0.5, 0.2348], ["Ga", 0.1667, 0.8333, 0.2348], ["Ga", 0.0, 0.0, 0.2348], ["Ga", 0.1667, 0.3333, 0.2348], ["Ga", 0.3333, 0.6667, 0.2348], ["Ga", 0.3333, 0.1667, 0.2348], ["Ga", 0.5, 0.5, 0.2348], ["Ga", 0.6667, 0.8333, 0.2348], ["Ga", 0.5, 0.0, 0.2348], ["Ga", 0.6667, 0.3333, 0.2348], ["Ga", 0.8333, 0.6667, 0.2348], ["Ga", 0.8333, 0.1667, 0.2348], ["N", 0.1667, 0.6667, 0.2492], ["N", 0.3333, 1.0, 0.2492], ["N", 0.1667, 0.1667, 0.2492], ["N", 0.3333, 0.5, 0.2492], ["N", 0.5, 0.8333, 0.2492], ["N", 0.5, 0.3333, 0.2492], ["N", 0.6667, 0.6667, 0.2492], ["N", 0.8333, 1.0, 0.2492], ["N", 0.6667, 0.1667, 0.2492], ["N", 0.8333, 0.5, 0.2492], ["N", 0.0, 0.8333, 0.2492], ["N", 1.0, 0.3333, 0.2492], ["H", 0.3333, 1.0, 0.2723], ["H", 0.1667, 0.1667, 0.2723], ["H", 0.3333, 0.5, 0.2723], ["H", 0.5, 0.8333, 0.2723], ["H", 0.6667, 0.6667, 0.2723], ["H", 0.6667, 0.1667, 0.2723], ["H", 0.8333, 0.5, 0.2723], ["H", 0.0, 0.8333, 0.2723], ["H", 1.0, 0.3333, 0.2723], ["O", 0.502, 0.6243, 0.7311], ["O", 0.8493, 0.1552, 0.7383], ["O", 0.6302, 0.2976, 0.6725], ["O", 0.9486, 0.71, 0.8933], ["O", 0.9777, 0.015, 0.96], ["O", 0.3223, 0.2885, 0.9059], ["Nb", 0.57, 0.9007, 0.8714], ["O", 0.1072, 0.7791, 0.8394], ["O", 0.5344, 0.5052, 0.6741], ["O", 0.3186, 0.5588, 0.9015], ["O", 0.5213, 0.5281, 0.897], ["O", 0.5114, 0.0151, 0.8521], ["Hf", 0.528, 0.372, 0.9251], ["O", 0.3233, 0.6938, 0.674], ["O", 0.8015, 0.723, 0.7357], ["Hf", 0.6541, 0.7237, 0.7687], ["Nb", 0.4579, 0.1151, 0.8244], ["O", 0.9864, 0.0354, 0.7143], ["Hf", 0.5062, 0.6653, 0.9292], ["Hf", 0.5658, 0.4354, 0.8108], ["O", 0.8414, 0.1799, 0.6782], ["O", 0.488, 0.822, 0.9079], ["O", 0.7174, 0.4834, 0.906], ["Hf", 0.3141, 0.9912, 0.9298], ["O", 0.3807, 0.3922, 0.8421], ["Hf", 0.6588, 0.6692, 0.6999], ["O", 0.5256, 0.066, 0.7885], ["O", 0.6342, 0.8165, 0.9623], ["Nb", 0.1841, 0.1767, 0.7002], ["O", 0.0245, 0.4945, 0.6775], ["O", 0.3059, 0.1567, 0.9566], ["O", 0.8482, 0.3184, 0.9067], ["O", 0.0034, 0.4912, 0.9588], ["Hf", 0.9137, 0.2052, 0.8818], ["O", 0.2208, 0.0287, 0.7207], ["Hf", 0.6845, 0.0333, 0.7714], ["O", 0.161, 0.3285, 0.9609], ["O", 0.7115, 0.7786, 0.9134], ["Nb", 0.2954, 0.4011, 0.8785], ["O", 0.6808, 0.4889, 0.7163], ["O", 0.7018, 0.8911, 0.7409], ["O", 0.3973, 0.2337, 0.7996], ["Hf", 0.3737, 0.0085, 0.7476], ["O", 0.0485, 0.9899, 0.8249], ["Hf", 0.6704, 0.1815, 0.9317], ["O", 0.0903, 0.0111, 0.6699], ["Nb", 0.8384, 0.5466, 0.7448], ["O", 0.9035, 0.3288, 0.7959], ["Nb", 0.0468, 0.4954, 0.8003], ["O", 0.6322, 0.7884, 0.8548], ["Hf", 0.7393, 0.6591, 0.8805], ["O", 0.015, 0.6899, 0.7257], ["O", 0.7101, 0.4877, 0.7776], ["O", 0.8791, 0.4121, 0.7328], ["Nb", 0.9957, 0.1011, 0.7579], ["O", 0.8656, 0.6524, 0.958], ["O", 0.1235, 0.2608, 0.8549], ["Hf", 0.087, 0.9101, 0.8702], ["O", 0.4818, 0.5303, 0.7835], ["O", 0.71, 0.0473, 0.904], ["Hf", 0.1343, 0.1664, 0.932], ["O", 0.7917, 0.0658, 0.8504], ["O", 0.5618, 0.0126, 0.7357], ["O", 0.2451, 0.8645, 0.8911], ["O", 0.5448, 0.0013, 0.6746], ["O", 0.0976, 0.5881, 0.9047], ["Hf", 0.0478, 0.8348, 0.7959], ["Hf", 0.0146, 0.8579, 0.7059], ["O", 0.2976, 0.8173, 0.7294], ["O", 0.6647, 0.337, 0.9571], ["O", 0.1333, 0.2919, 0.675], ["O", 0.1349, 0.7963, 0.6764], ["O", 0.3525, 0.3341, 0.7216], ["O", 0.5024, 0.1795, 0.9116], ["O", 0.8733, 0.0624, 0.7913], ["Hf", 0.2187, 0.1957, 0.8224], ["O", 0.6819, 0.5669, 0.8417], ["Hf", 0.7951, 0.9618, 0.9364], ["O", 0.6694, 0.8369, 0.6774], ["Hf", 0.9867, 0.3341, 0.7077], ["O", 0.1573, 0.019, 0.9093], ["O", 0.1107, 0.3269, 0.906], ["Hf", 0.6833, 0.007, 0.7017], ["O", 0.4974, 0.2062, 0.731], ["O", 0.6287, 0.8574, 0.7967], ["O", 0.5054, 0.4988, 0.9566], ["O", 0.184, 0.5193, 0.7228], ["Hf", 0.1601, 0.4903, 0.9354], ["Hf", 0.8114, 0.9132, 0.8269], ["O", 0.3487, 0.2165, 0.6732], ["O", 0.8832, 0.8532, 0.8634], ["Hf", 0.908, 0.5617, 0.9253], ["Nb", 0.1934, 0.6799, 0.7015], ["O", 0.2014, 0.5015, 0.782], ["O", 0.115, 0.2744, 0.7317], ["O", 0.0847, 0.5209, 0.8429], ["O", 0.9922, 0.6284, 0.7838], ["O", 0.3613, 0.7445, 0.8551], ["O", 0.8201, 0.7733, 0.7975], ["O", 0.0207, 0.9442, 0.7619], ["O", 0.2479, 0.9416, 0.7848], ["O", 0.1957, 0.8469, 0.958], ["Nb", 0.1879, 0.6951, 0.8673], ["Nb", 0.5215, 0.3238, 0.7001], ["O", 0.5998, 0.2852, 0.834], ["O", 0.1561, 0.2228, 0.7821], ["O", 0.9522, 0.0754, 0.9059], ["O", 0.7898, 0.1269, 0.9598], ["O", 0.4944, 0.0254, 0.9566], ["Hf", 0.3166, 0.4659, 0.7494], ["O", 0.3333, 0.632, 0.9583], ["O", 0.2866, 0.0788, 0.8477], ["O", 0.8484, 0.729, 0.6761]]}, "definitions": "The barrier for holes is the channel's valence edge less the insulator's, and that for electrons is the insulator's conduction edge less the channel's. By our own rule, the glass's valence edge passes over one filled level for every 20 anions, which in oxides usually puts it 0.2 to 0.7 eV under the highest, and with nitrogen can put it further. Its conduction edge passes over up to as many empty levels that are spread over fewer than ten atoms.", "run_times": ["r²SCAN and HSE06 on the channel's crystal (4 atoms): 11 s on 16 vCPUs (Intel Xeon).", "melt, quench and vibrations of the glass with PET-MAD, 6 runs (104 atoms): 2,087 to 2,902 s each on 4 vCPUs (AMD EPYC).", "r²SCAN relaxation of the glass in the DFT code, 6 runs (104 atoms): 132 to 905 s each on 16 vCPUs (AMD EPYC, Intel Xeon).", "levels of the glass in the DFT code, once with HSE06 and twice with dielectric-dependent PBE0, 6 runs (104 atoms): 396 to 592 s each on 16 vCPUs (AMD EPYC, Intel Xeon).", "melt and quench of the insulator on the channel with PET-MAD, 10 runs (281 atoms): 957 to 2,094 s each on 16 vCPUs (AMD EPYC).", "r²SCAN relaxation of the stack in the DFT code, 10 runs (371 atoms): 484 to 1,614 s each on 16 vCPUs (Intel Xeon)."]}